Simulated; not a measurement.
{"formula": "Ni2RhCu", "space_group": "Cm", "property": "band gap", "method": {"name": "HSE06, without phonons or spin–orbit coupling", "program": "dft", "known_error": "In our tests HSE06 closed several narrow gaps, of up to 0.3 eV, and an optical one of 0.75 eV. A zero can also be false where the real crystal has a lower symmetry."}, "notes": ["The remaining notes are on the crystal's structure and ground state.", "r²SCAN can give a metal moments that are too large, or that the real one lacks, and can choose the wrong order."], "values": {"band_gap_eV": 0.0}, "structure": {"cell": {"a": 8.416, "b": 2.579, "c": 4.396, "beta": 100.78}, "sites": [["Ni", "2a", 0, 0, 0], ["Ni", "2a", 0.2542, 0, 0.7484], ["Rh", "2a", 0.5048, 0, 0.5046], ["Cu", "2a", 0.7496, 0, 0.2347]], "relaxed_in": "r²SCAN", "starting_structure": "a calculated one from the Alexandria database"}, "ground_state": {"method": "r²SCAN", "program": "dft", "energy_above_hull_meV_per_atom": 44, "band_gap_eV": 0.0, "magnetic_order": "ferromagnetic"}, "notes_on_the_results": {"notes": ["Neither spin has a gap at the Fermi level in HSE06.", "HSE06's result is from a start with a U on the d or f orbitals (but none in the result), which ends 38 meV per atom below the usual start, with no atom moved."]}, "run_times": {"this_property": ["HSE06 single point with band energies, 2 runs (4 atoms, 324 k-points, bands at 12 k-points, spin-polarised): 45 to 94 s each on 16 vCPUs (Intel Xeon).", "HSE06 single point (4 atoms, 324 k-points, spin-polarised): 50 s on 16 vCPUs (Intel Xeon).", "Together these used 50 vCPU-minutes."]}}